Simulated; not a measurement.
{"formula": "C18H14F4N2O2", "space_group": "P-1", "property": "relaxed structure and formation energy", "method": {"name": "r²SCAN+rVV10", "program": "dft", "known_error": "On molecular and organic crystals with hydrogen in our tests, none with a Hubbard U, it put 14 formation energies 0.1 eV per atom below their measured enthalpies, and made volumes 5% too small, on average. Its competing phases and elements may have used any of our builds. Put on one zero, their energies agreed within 0.13 meV per atom in nine of ten, but about one magnetic run in fifty ended in another state."}, "notes": ["The hull is built from a list of measured and predicted phases of these elements, in the same method. Most of those were relaxed by a learned potential and then loosely by DFT, which in a few left the potential's cell as it was.", "The formation energy leaves out zero-point energy, which matters with so much hydrogen.", "The cohesive energy is relative to free atoms, and not to free molecules.", "An organic compound can lie far above the hull and still keep, since its bonds change only over high barriers.", "The groups are judged by their atoms' distances, and leave out bonds to metals.", "A label such as C1 counts that element's sites, in the structure's order.", "The formation energy is relative to graphite, H₂ molecules, O₂ molecules, N₂ molecules and F₂ molecules.", "Our list of phases has no other structure of this formula, so none was compared.", "In a crystal of molecules, the gap in r²SCAN+rVV10 was typically 35 to 45% narrower than by G₀W₀ in our tests."], "structure": {"cell": {"a": 6.084, "b": 7.36, "c": 8.913, "alpha": 87.63, "beta": 75.53, "gamma": 71.25}, "sites": [["C", "2i", 0.0079, 0.31, 0.2816], ["C", "2i", 0.0591, 0.2299, 0.4183], ["C", "2i", 0.0746, 0.8929, 0.4882], ["C", "2i", 0.13, 0.4298, 0.2037], ["C", "2i", 0.2416, 0.268, 0.4667], ["C", "2i", 0.3568, 0.3861, 0.38], ["C", "2i", 0.3504, 0.027, 0.9031], ["C", "2i", 0.3779, 0.8734, 0.9995], ["C", "2i", 0.47, 0.1606, 0.901], ["H", "2i", 0.0879, 0.4992, 0.1001], ["H", "2i", 0.1287, 0.7171, 0.7634], ["H", "2i", 0.1186, 0.8513, 0.3653], ["H", "2i", 0.2429, 0.8715, 0.5202], ["H", "2i", 0.2886, 0.2119, 0.5729], ["H", "2i", 0.4991, 0.4194, 0.4141], ["H", "2i", 0.4557, 0.6101, 0.1925], ["O", "2i", 0.4292, 0.3123, 0.8117], ["N", "2i", 0.3015, 0.4687, 0.252], ["F", "2i", 0.2031, 0.0476, 0.8087], ["F", "2i", 0.2605, 0.7483, 0.9931]], "relaxed_in": "r²SCAN+rVV10", "before_relaxation": {"source": "a measured one from the Crystallography Open Database", "space_group": "P-1", "cell": {"a": 6.194, "b": 7.469, "c": 9.067, "alpha": 86.86, "beta": 75.72, "gamma": 71.75}, "sites": [["C", "2i", 0.0097, 0.3112, 0.2821], ["C", "2i", 0.059, 0.2283, 0.4165], ["C", "2i", 0.0738, 0.8966, 0.4932], ["C", "2i", 0.13, 0.4303, 0.2072], ["C", "2i", 0.2353, 0.2664, 0.4656], ["C", "2i", 0.3499, 0.3856, 0.382], ["C", "2i", 0.3533, 0.0269, 0.9045], ["C", "2i", 0.381, 0.8746, 0.9993], ["C", "2i", 0.4716, 0.1582, 0.9026], ["H", "2i", 0.0914, 0.4875, 0.1171], ["H", "2i", 0.1062, 0.7142, 0.7578], ["H", "2i", 0.1243, 0.8556, 0.3847], ["H", "2i", 0.2161, 0.882, 0.5299], ["H", "2i", 0.2772, 0.2115, 0.5556], ["H", "2i", 0.4716, 0.4087, 0.4168], ["H", "2i", 0.4726, 0.6329, 0.1883], ["O", "2i", 0.4313, 0.3089, 0.8119], ["N", "2i", 0.2991, 0.4693, 0.2558], ["F", "2i", 0.2077, 0.0479, 0.8109], ["F", "2i", 0.2632, 0.7504, 0.9936]]}}, "values": {"formation_energy_eV_per_atom": -0.311, "energy_above_hull_meV_per_atom": 322, "cohesive_energy_eV_per_atom": 5.07, "band_gap_eV": 2.88, "gap_is_direct": false, "least_direct_gap_eV": 2.92, "density_g_per_cm3": 1.66, "volume_Å3_per_atom": 9.14, "magnetic_order": "none", "covalent_groups_of_non_metals_per_formula_unit": {"C12H12N2": 1, "C6H2F4O2": 1}, "dimensions_of_bonding": 0, "is_polar": false, "nearest_neighbours_Å": {"H–O": 1.03, "C–H": 1.08, "C–N": 1.34, "C–O": 1.34, "C–F": 1.35, "C–C": 1.38}, "neighbours": {"C1 and C5": "1 H at 1.08 Å and 2 C at 1.38 to 1.40 Å (C–C–C 119 to 120°)", "C2": "3 C (1 at 1.39, 1 at 1.40 and 1 at 1.50 Å)", "C3": "2 H at 1.09 Å (108° apart) and 2 C at 1.50 and 1.54 Å (C–C–C 112°)", "C4 and C6": "1 H at 1.08 Å, 1 N at 1.34 Å and 1 C at 1.38 to 1.39 Å (N–C–C 123 to 124°)", "C7 and C8": "1 F at 1.35 Å and 2 C at 1.38 to 1.40 Å", "C9": "1 O at 1.34 Å and 2 C at 1.40 Å", "H1, H2, H3, H4, H5 and H6": "1 C at 1.08 to 1.09 Å", "H7": "1 O at 1.03 Å, facing 1 N at 1.61 Å (O–H···N 161°)", "O": "1 H at 1.03 Å and 1 C at 1.34 Å", "N": "2 C at 1.34 Å (118° apart)", "F1 and F2": "1 C at 1.35 Å"}, "lowest_mixture_of_other_formulas": [{"formula": "C", "share_of_atoms": 0.45}, {"formula": "NH4HF2", "space_group": "Pmna", "share_of_atoms": 0.4, "formation_energy_eV_per_atom": -1.183, "structure_is_from": "the Materials Project"}, {"formula": "H2O", "space_group": "R-3", "share_of_atoms": 0.15, "formation_energy_eV_per_atom": -1.067, "structure_is_from": "the Materials Project"}], "energy_above_that_mixture_meV_per_atom": 322}, "measured": ["Measured at 100 K: a = 6.194 Å, b = 7.469 Å, c = 9.067 Å, α = 86.86°, β = 75.72° and γ = 71.75° (Robertson et al., Chem. Sci., 2017; COD 1546180). The relaxed volume is 5.3% smaller. In the measured cell, the relaxed fractional coordinates put every atom but H within 0.06 Å of its measured place, and every H within 0.23 Å. A measured place of H is often rough, above all where it was found with X-rays, which hardly see H and put it too near the atom that it is bonded to.", "Measured: volume 9.65 Å³/atom (100 K, diffraction)."], "notes_on_the_results": {"notes": ["DFT reaches this structure both by itself and after a learned potential has taken the relaxation's first steps. No distortion of lower symmetry was looked for, except any that an order of spins or orbitals brings, so the crystal may be unstable against one.", "Its volume ends 5% smaller than in the measured structure from which it began. The calculation leaves out thermal and zero-point expansion.", "The strongest bonds, judged by their lengths, form separate C₁₂H₁₂N₂ and C₆H₂O₂F₄ groups, and the shortest contact between those is H–N at 1.61 Å. Between atoms other than H it is O–N at 2.60 Å.", "No moments survive from a start with parallel spins.", "The band gap is indirect, from the zone-boundary point k = (0.5, 0.5, 0) to the zone-boundary point k = (0.5, 0, 0). The least direct gap lies at the zone-boundary point k = (0.5, 0.5, 0.5). Here k is in the reciprocal axes of the conventional cell."]}, "run_times": {"relaxation_and_ground_state": ["The learned potential PET-MAD, first guess at the structure, which DFT may not use (40 atoms): 39 s on 4 vCPUs (AMD EPYC).", "r²SCAN+rVV10 single point, 2 runs (40 atoms, 24 k-points, spin-polarised): 7 to 10 s each on 16 vCPUs (AMD EPYC).", "r²SCAN+rVV10 relaxation, 4 runs (40 atoms): from 14 s (18 k-points, 11 steps) to 25 s (24 k-points, 16 steps) on 16 vCPUs (AMD EPYC), summing to 73 s.", "r²SCAN+rVV10 single point with band energies, 3 runs (40 atoms, 32 k-points): from 9 s (bands at 15 k-points) to 26 s (bands at 131 k-points) on 16 vCPUs, summing to 49 s.", "Together these used 40 vCPU-minutes."]}}